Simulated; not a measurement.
{"material": "amorphous SiO₂/largely crystalline HfO₂ with an oxide layer of 75% Eu and 25% La", "family": "dipole layers between amorphous silica and largely crystalline hafnia", "design": {"dopant": "Eu", "codopant": "La", "share": 25}, "added_cations_1e14_per_cm2": {"Eu": 5.44, "La": 1.81}, "method": "Learned potentials made this structure. NEP89 quenched the two films, and PET-MAD relaxed them, and then, with every mass set to 25 u, melted the middle of the stack at 5000 K, held it at 3200 K for 4.5 ps, cooled it to 1400 K in 9 ps and then to 100 K, and relaxed it. r²SCAN in VASP at 420 eV (PAW, Γ point, dipole correction) then relaxed it for up to 12 steps, towards 0.12 eV/Å. Atoms tagged 0 stayed where the potentials put them, and those tagged 2 moved as one body. A threshold shift is the vacuum step of a blank, which is the same stack with a layer of HfO₂, less this stack's. The learned potential is poor for open 4f shells, so it melted Y in place of Eu, and only the DFT relaxation tells the two apart. There Eu is trivalent, with its 4f electrons held in the core, so their levels are left out of the gap. Our DFT code has no PAW file of Eu, Gd or Yb with 4f in the core, so VASP calculated these cells. The undoped ones are our DFT code's.", "check_against_measurements": "This method missed its check: for six elements, differences between mean shifts were 0.32 V off, where 0.25 was allowed and predicting no change gives 0.44. That supports a large change's direction, and not its size. The other quantities are unchecked. No measured shift was compared for Eu.", "limits": "There is no silicon channel, gate metal or fixed charge, and the layer was put at the interface by hand. The potentials have no explicit long-range electrostatics. PET-MAD's energies favour large dipoles more than r²SCAN's do, so it probably exaggerates differences between layers. The slab's free faces can set its gap. The melt's height is fixed by an assumed volume for each oxide, which the added thickness mostly repeats.", "note": "This is one small glass. Its step scatters from glass to glass by 0.6 to 1.2 V, depending on the layer, so only the mean of many is a prediction. A state's shares are of its weight inside VASP's PAW spheres, and another division would give other shares.", "zero_of_the_shifts": "The blank only adds HfO₂ to HfO₂, which should shift nothing, yet its vacuum step lies 0.26 ± 0.05 V from that of the stack with no layer, for an unknown cause. So the zero of these shifts is unsure by about that much, and those from the blank were mostly more negative than the measured ones.", "threshold_shift_of_all_cells_V": {"mean": -0.453, "standard_error": 0.068, "cells": 128, "mean_from_the_stack_with_no_layer": -0.188}, "r2SCAN": {"vacuum_step_hafnia_less_silica_eV": -0.035, "slab_gap_eV": 3.618, "highest_filled_state_shares": {"Si": 0.0, "O": 0.94, "Hf": 0.06, "Eu": 0.0, "La": 0.0}, "lowest_empty_state_shares": {"Si": 0.32, "O": 0.6, "Hf": 0.0, "Eu": 0.08, "La": 0.0}, "threshold_shift_V": -1.818, "largest_force_left_eV_per_angstrom": 0.142, "dopants": {"Eu": {"effective_coordination_number": 5.56, "oxygen_bond_angstrom": 2.325, "share_of_its_oxygens_on_Si": 0.63, "share_of_its_oxygens_on_Hf": 0.56}, "La": {"effective_coordination_number": 3.86, "oxygen_bond_angstrom": 2.344, "share_of_its_oxygens_on_Si": 0.0, "share_of_its_oxygens_on_Hf": 1.0}}, "Si_O_Si_bridges": 40, "oxygens_on_one_Si": 15, "O_O_bonds": 0}, "structure_from_the_learned_potentials": {"cell_angstrom": [10.5, 10.5, 29.0], "elements": "Si Si Si O O O O O Si O O O O O O O O O Si O Si O O O Si O O O O O Si O Si O O Si Si O Si Si Si O O O Si O O O Si O O Si O Si Si O O O O O O O O Si O O O Si Si O Si Si Hf O O Hf Hf O Hf O O O O O O Hf O Hf O Hf Hf O O Hf Hf O O O O Hf O O Hf O O O O Hf Hf Hf O Hf O O O O O Hf O O O O O Hf O Hf Hf O Hf O O O Hf O Hf O O O O O Hf O O O Eu O O O O Eu Eu La Eu Eu O O O La O O Eu O O O", "tags": "10100011001001011011010010101011010110001111011001101101000110010101100012212221222112122222121212221112112111221111212111212122111122222121112111111111111111111111", "positions_angstrom": [[5.81, 7.944, 11.239], [5.356, 6.507, 5.706], [5.402, 1.866, 9.066], [4.18, 5.397, 5.545], [1.628, 4.806, 5.473], [1.114, 8.47, 7.64], [4.78, 3.014, 9.995], [5.301, 4.506, 12.276], [8.049, 5.33, 5.917], [6.78, 2.412, 8.37], [0.726, 2.458, 13.286], [6.089, 2.103, 5.854], [2.906, 4.525, 7.769], [4.652, 10.142, 18.737], [0.042, 10.028, 5.841], [5.824, 0.772, 15.059], [5.046, 6.408, 14.264], [6.75, 5.894, 5.112], [2.844, 5.61, 9.004], [6.399, 9.422, 11.645], [1.043, 8.726, 6.047], [5.637, 7.898, 9.597], [2.514, 9.02, 5.488], [9.442, 9.755, 8.174], [1.026, 1.76, 9.159], [4.476, 9.098, 7.392], [1.504, 8.421, 12.548], [7.927, 3.803, 6.426], [9.664, 1.133, 15.007], [8.487, 1.21, 6.623], [0.13, 4.564, 10.261], [0.117, 0.143, 12.512], [0.017, 8.71, 8.797], [1.192, 5.048, 13.961], [3.513, 2.834, 5.832], [0.364, 0.929, 13.958], [8.185, 7.99, 13.06], [0.571, 7.324, 5.387], [4.574, 1.642, 6.205], [4.758, 7.742, 8.226], [5.531, 0.266, 11.66], [2.15, 1.125, 9.987], [5.57, 0.642, 10.081], [6.092, 1.542, 12.538], [0.358, 5.767, 5.826], [0.349, 3.028, 9.764], [0.519, 9.307, 10.22], [5.62, 6.753, 7.288], [9.351, 6.058, 8.352], [1.397, 5.465, 9.784], [9.236, 4.959, 9.518], [4.083, 9.208, 5.811], [3.951, 5.359, 10.13], [0.107, 4.017, 13.339], [9.804, 0.37, 7.045], [9.65, 7.413, 9.134], [4.896, 7.964, 5.086], [0.142, 5.61, 7.447], [4.504, 1.344, 7.81], [10.321, 4.518, 11.82], [4.419, 7.589, 11.885], [0.369, 1.413, 7.75], [4.37, 0.25, 5.387], [4.302, 4.113, 11.088], [9.456, 5.36, 5.091], [3.93, 2.239, 14.111], [3.315, 7.041, 8.392], [0.272, 9.108, 11.853], [5.556, 1.987, 14.024], [8.207, 6.273, 7.238], [3.06, 4.377, 6.146], [7.349, 2.369, 6.834], [6.103, 3.774, 16.778], [9.916, 5.188, 23.857], [6.42, 7.995, 23.913], [8.104, 5.452, 19.672], [1.17, 9.146, 23.482], [9.918, 10.438, 23.858], [8.167, 3.896, 23.486], [4.074, 10.43, 12.302], [1.168, 7.677, 22.091], [1.167, 5.152, 21.899], [2.917, 5.189, 23.853], [3.947, 3.773, 19.189], [9.842, 1.235, 20.223], [2.918, 1.313, 22.383], [2.52, 1.655, 17.56], [8.17, 9.146, 23.486], [6.415, 2.746, 23.914], [6.417, 1.31, 22.388], [1.168, 3.897, 23.481], [8.166, 2.425, 22.1], [4.712, 6.993, 18.139], [2.919, 6.563, 22.383], [9.67, 3.101, 16.178], [4.677, 10.402, 21.9], [8.196, 6.974, 18.337], [2.919, 7.999, 23.908], [4.674, 5.153, 21.901], [4.669, 3.896, 23.484], [2.898, 1.164, 20.244], [1.767, 5.662, 17.839], [1.177, 5.32, 19.763], [8.169, 7.676, 22.097], [6.729, 5.603, 16.008], [1.316, 3.45, 19.23], [8.167, 5.149, 21.903], [2.649, 3.651, 17.528], [0.996, 5.969, 15.949], [4.998, 7.238, 16.117], [4.671, 7.677, 22.095], [9.916, 1.31, 22.386], [2.881, 6.412, 20.252], [1.845, 0.449, 14.427], [10.293, 7.501, 16.062], [8.796, 3.703, 19.312], [8.168, 10.4, 21.904], [8.432, 6.812, 16.336], [6.418, 5.187, 23.86], [6.405, 6.545, 20.328], [7.799, 2.624, 16.898], [9.254, 3.856, 14.192], [1.167, 10.402, 21.899], [4.764, 5.571, 19.579], [9.921, 7.998, 23.909], [8.37, 1.783, 18.96], [4.672, 9.146, 23.484], [1.166, 2.425, 22.092], [1.037, 1.298, 19.089], [1.341, 9.876, 18.771], [6.502, 1.549, 20.06], [10.119, 1.808, 17.704], [6.42, 6.56, 22.387], [4.669, 2.427, 22.094], [9.918, 6.561, 22.385], [6.419, 10.436, 23.862], [2.92, 10.439, 23.852], [7.856, 0.004, 17.975], [2.916, 2.749, 23.907], [7.895, 9.274, 13.953], [4.673, 1.603, 19.25], [2.755, 6.663, 15.249], [9.919, 2.748, 23.911], [9.976, 6.228, 20.222], [2.586, 1.496, 12.274], [4.11, 4.397, 16.284], [6.232, 3.34, 14.619], [6.794, 8.305, 16.468], [4.158, 8.98, 15.57], [3.34, 8.314, 13.533], [3.542, 4.729, 14.085], [2.891, 9.141, 19.94], [6.875, 5.271, 13.642], [7.717, 10.428, 15.724], [7.056, 7.142, 12.058], [9.408, 8.27, 12.036], [1.168, 3.702, 16.139], [6.752, 8.82, 18.921], [6.368, 4.626, 18.618], [8.412, 6.769, 14.134], [3.696, 0.591, 15.967], [9.496, 5.075, 16.61], [5.072, 2.077, 17.349], [2.977, 3.607, 11.891]]}, "structure_after_r2SCAN": {"cell_angstrom": [10.5, 10.5, 29.0], "elements": "Si Si Si O O O O O Si O O O O O O O O O Si O Si O O O Si O O O O O Si O Si O O Si Si O Si Si Si O O O Si O O O Si O O Si O Si Si O O O O O O O O Si O O O Si Si O Si Si Hf O O Hf Hf O Hf O O O O O O Hf O Hf O Hf Hf O O Hf Hf O O O O Hf O O Hf O O O O Hf Hf Hf O Hf O O O O O Hf O O O O O Hf O Hf Hf O Hf O O O Hf O Hf O O O O O Hf O O O Eu O O O O Eu Eu La Eu Eu O O O La O O Eu O O O", "tags": "10100011001001011011010010101011010110001111011001101101000110010101100012212221222112122222121212221112112111221111212111212122111122222121112111111111111111111111", "positions_angstrom": [[5.992, 7.809, 11.15], [5.356, 6.507, 5.706], [5.444, 1.77, 9.057], [4.18, 5.397, 5.545], [1.628, 4.806, 5.473], [1.114, 8.47, 7.64], [4.719, 2.793, 10.045], [5.385, 4.336, 12.168], [8.049, 5.33, 5.917], [6.78, 2.412, 8.37], [0.863, 2.331, 13.206], [6.089, 2.103, 5.854], [2.906, 4.525, 7.769], [4.792, 9.967, 18.453], [0.042, 10.028, 5.841], [5.952, 0.53, 14.896], [5.211, 6.197, 14.154], [6.75, 5.894, 5.112], [2.872, 5.603, 9.005], [6.6, 9.279, 11.543], [1.043, 8.726, 6.047], [5.723, 7.866, 9.524], [2.514, 9.02, 5.488], [9.442, 9.755, 8.174], [1.136, 1.768, 9.089], [4.476, 9.098, 7.392], [1.68, 8.289, 12.406], [7.927, 3.803, 6.426], [9.856, 0.991, 14.935], [8.487, 1.21, 6.623], [0.198, 4.559, 10.243], [0.246, 0.008, 12.456], [0.017, 8.71, 8.797], [1.243, 4.943, 13.881], [3.513, 2.834, 5.832], [0.544, 0.796, 13.882], [8.365, 7.808, 12.947], [0.571, 7.324, 5.387], [4.574, 1.642, 6.205], [4.758, 7.742, 8.226], [5.721, 0.112, 11.549], [2.243, 1.04, 9.857], [5.746, 0.499, 9.968], [6.28, 1.389, 12.417], [0.358, 5.767, 5.826], [0.548, 3.078, 9.68], [0.601, 9.282, 10.174], [5.62, 6.753, 7.288], [9.351, 6.058, 8.352], [1.441, 5.523, 9.809], [9.288, 4.945, 9.513], [4.083, 9.208, 5.811], [4.047, 5.245, 10.026], [0.196, 3.867, 13.279], [9.804, 0.37, 7.045], [9.634, 7.42, 9.118], [4.896, 7.964, 5.086], [0.142, 5.61, 7.447], [4.504, 1.344, 7.81], [10.336, 4.393, 11.782], [4.618, 7.393, 11.787], [0.369, 1.413, 7.75], [4.37, 0.25, 5.387], [4.325, 4.016, 11.029], [9.456, 5.36, 5.091], [4.096, 2.085, 13.951], [3.315, 7.041, 8.392], [0.419, 8.993, 11.791], [5.704, 1.783, 13.904], [8.207, 6.273, 7.238], [3.06, 4.377, 6.146], [7.349, 2.369, 6.834], [6.295, 3.541, 16.648], [10.098, 4.898, 23.653], [6.602, 7.705, 23.709], [8.285, 5.187, 19.505], [1.352, 8.856, 23.278], [10.1, 10.148, 23.654], [8.349, 3.606, 23.282], [4.265, 10.262, 12.174], [1.35, 7.386, 21.887], [1.348, 4.862, 21.695], [3.099, 4.898, 23.649], [4.126, 3.511, 19.055], [10.032, 0.978, 20.059], [3.1, 1.022, 22.179], [2.707, 1.48, 17.47], [8.352, 8.855, 23.282], [6.597, 2.456, 23.71], [6.599, 1.019, 22.184], [1.349, 3.606, 23.277], [8.348, 2.135, 21.896], [4.9, 6.799, 18.066], [3.101, 6.272, 22.179], [9.853, 2.898, 16.121], [4.858, 10.112, 21.696], [8.356, 6.72, 18.198], [3.101, 7.708, 23.704], [4.855, 4.862, 21.697], [4.85, 3.606, 23.279], [3.08, 0.906, 20.068], [1.931, 5.425, 17.699], [1.342, 5.067, 19.608], [8.351, 7.385, 21.893], [6.935, 5.36, 15.879], [1.494, 3.213, 19.067], [8.349, 4.859, 21.699], [2.809, 3.459, 17.392], [1.13, 5.799, 15.848], [5.157, 6.933, 16.02], [4.852, 7.386, 21.891], [10.098, 1.02, 22.182], [3.06, 6.14, 20.068], [2.023, 0.291, 14.319], [10.44, 7.335, 15.958], [8.971, 3.451, 19.088], [8.349, 10.11, 21.699], [8.597, 6.606, 16.208], [6.599, 4.896, 23.656], [6.588, 6.283, 20.151], [7.977, 2.358, 16.762], [9.351, 3.651, 14.137], [1.348, 10.111, 21.695], [4.945, 5.303, 19.44], [10.103, 7.708, 23.705], [8.549, 1.511, 18.84], [4.854, 8.856, 23.28], [1.348, 2.135, 21.888], [1.235, 1.062, 18.946], [1.557, 9.656, 18.556], [6.663, 1.297, 19.887], [10.307, 1.569, 17.58], [6.601, 6.27, 22.183], [4.85, 2.137, 21.89], [10.099, 6.271, 22.181], [6.6, 10.146, 23.658], [3.101, 10.149, 23.648], [8.055, -0.256, 17.893], [3.098, 2.458, 23.703], [8.054, 9.097, 13.818], [4.827, 1.406, 19.098], [2.914, 6.454, 15.194], [10.1, 2.458, 23.706], [10.144, 5.96, 20.04], [2.742, 1.358, 12.136], [4.335, 4.273, 16.247], [6.398, 3.106, 14.532], [6.971, 8.038, 16.34], [4.366, 8.682, 15.532], [3.527, 8.143, 13.454], [3.644, 4.527, 14.007], [3.103, 8.856, 19.69], [7.078, 5.024, 13.482], [7.914, 10.276, 15.627], [7.251, 6.989, 11.91], [9.595, 8.098, 11.942], [1.372, 3.485, 15.973], [6.884, 8.529, 18.745], [6.541, 4.378, 18.476], [8.593, 6.587, 14.016], [3.887, 0.302, 15.953], [9.699, 4.885, 16.486], [5.249, 1.885, 17.201], [2.976, 3.58, 11.822]]}, "run_times": ["melt and quench of 2 cells with the learned potential PET-MAD, 64 runs (164 atoms): 1,841 to 7,386 s each on 4 vCPUs (AMD EPYC, Intel Xeon).", "r²SCAN relaxation in VASP, 128 runs (164 atoms): 1,684 to 7,032 s each on 16 vCPUs (AMD EPYC, Intel Xeon).", "HSE06 single point in VASP, 4 runs (164 atoms): 1,469 to 5,395 s each on 16 vCPUs (AMD EPYC, Intel Xeon)."]}